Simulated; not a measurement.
{"formula": "Ti6PtBi2", "space_group": "P-62m", "property": "relaxed structure and formation energy", "method": {"name": "r²SCAN", "program": "our DFT code", "known_error": "On compounds other than oxides and halides in our tests, it missed measured formation enthalpies by 0.06 eV per atom and volumes by 1.6% on average. Its competing phases and elements may have used any of our builds. Put on one zero, their energies agreed within 0.13 meV per atom in nine of ten, but about one magnetic run in fifty ended in another state."}, "notes": ["A learned potential took the relaxation's first steps, and DFT finished it. No distortion of lower symmetry was looked for, except any that an order of spins or orbitals brings, so the crystal may be unstable against one.", "The values with spin–orbit coupling rest on a further run, with no atom moved and the spins started along c. All the others leave it out. In our tests on six compounds, our DFT code and VASP differed by 0.01 eV per atom on average in the coupling's effect on the formation energy.", "The hull is built from a list of measured and predicted phases of these elements, in the same method. Most of those were relaxed by a learned potential and then loosely by DFT, which in a few left the potential's cell as it was.", "In our tests the cohesive energies of 22 transition metals missed by 0.4 eV per atom on average, and a compound carries its elements' errors in proportion.", "Without spin–orbit coupling, which lowers free atoms of Tl, Pb, Bi and Po, the cohesive energy is too high.", "The states at the Fermi level are averaged over about 0.1 eV.", "A label such as Ti1 counts that element's sites, in the structure's order.", "The formation energy is relative to ω-Ti (lower in r²SCAN than its usual form), fcc Pt and rhombohedral Bi.", "Our list of phases has no other structure of this formula, so none was compared."], "caution": "Some of these results are doubtful; see the notes after them.", "structure": {"cell": {"a": 7.445, "c": 3.576}, "sites": [["Ti", "3f", 0.3897, 0, 0], ["Ti", "3g", 0.7551, 0, 0.5], ["Pt", "1a", 0, 0, 0], ["Bi", "2d", "1/3", "2/3", 0.5]], "relaxed_in": "r²SCAN", "before_relaxation": {"source": "a calculated one from the Open Quantum Materials Database", "space_group": "P-62m", "cell": {"a": 7.478, "c": 3.532}, "sites": [["Ti", "3f", 0.3877, 0, 0], ["Ti", "3g", 0.7533, 0, 0.5], ["Pt", "1a", 0, 0, 0], ["Bi", "2d", "1/3", "2/3", 0.5]]}}, "values": {"formation_energy_eV_per_atom": -0.377, "energy_above_hull_meV_per_atom": 73, "cohesive_energy_eV_per_atom": 4.64, "band_gap_eV": 0.0, "states_at_fermi_level_per_eV_per_atom": 0.63, "unenhanced_sommerfeld_coefficient_mJ_per_K2_per_mol_of_atoms": 1.49, "density_g_per_cm3": 8.71, "volume_Å3_per_atom": 19.07, "magnetic_order": "antiferromagnetic", "kind_of_order_is_decided_in_this_method": true, "net_moment_μB_per_formula_unit": 0.0, "formation_energy_with_spin_orbit_eV_per_atom": -0.358, "band_gap_with_spin_orbit_eV": 0.0, "states_at_fermi_level_with_spin_orbit_per_eV_per_atom": 0.63, "dimensions_of_bonding": 3, "is_polar": false, "nearest_neighbours_Å": {"Ti–Pt": 2.55, "Ti–Bi": 2.87}, "neighbours": {"Ti1": "1 Pt at 2.90 Å, 4 Bi at 2.91 Å and 6 Ti (4 at 3.11 and 2 at 3.26 Å)", "Ti2": "2 Pt at 2.55 Å (89° apart), 2 Bi at 2.87 Å and 8 Ti (4 at 3.11, 2 at 3.16 and 2 at 3.26 Å)", "Pt": "9 Ti (6 at 2.55 and 3 at 2.90 Å) [tricapped trigonal prism]", "Bi": "9 Ti (3 at 2.87 and 6 at 2.91 Å)"}, "shortest_distances_of_other_pairs_Å": {"Pt–Pt": 3.58, "Bi–Bi": 3.58}, "lowest_mixture_of_other_formulas": [{"formula": "Ti3Pt", "space_group": "Pm-3n", "share_of_atoms": 0.444, "formation_energy_eV_per_atom": -0.694, "structure_is_from": "the Materials Project"}, {"formula": "Ti5Bi4", "space_group": "I4/m", "share_of_atoms": 0.333, "formation_energy_eV_per_atom": -0.259, "structure_is_from": "Alexandria"}, {"formula": "Ti2Bi", "space_group": "I4/mmm", "share_of_atoms": 0.222, "formation_energy_eV_per_atom": -0.248, "structure_is_from": "the Materials Project"}], "energy_above_that_mixture_meV_per_atom": 73}, "notes_on_the_results": {"notes": ["Only some starts reach its moments, and DFT often gives such a metal moments that the real one lacks, so this one's may not be real.", "In its magnetic order, a distortion strains the crystal by up to 0.6% and shifts atoms by up to 0.01 Å, which is averaged out in the structure that is given."]}, "run_times": {"relaxation_and_ground_state": ["The learned potential PET-MAD, first guess at the structure, which DFT may not use (9 atoms): 12 s on 4 vCPUs (Intel Xeon).", "Our DFT code, r²SCAN single point, 17 runs (9 atoms): from 15 s (250 k-points, light settings) to 63 s (250 k-points, spin-polarised, light settings) on 4 vCPUs (Intel Xeon), summing to 11 min.", "Our DFT code, r²SCAN single point, 4 runs (18 atoms, spin-polarised): from 11 s (5×5×5 k-mesh, light settings) to 66 s (180 k-points, light settings) on 16 vCPUs, summing to 2.8 min.", "Our DFT code, r²SCAN relaxation, 5 runs (spin-polarised): from 12 s (9 atoms, 275 k-points, 5 steps) to 90 s (18 atoms, 135 k-points, 6 steps) on 16 vCPUs, summing to 2.9 min.", "Our DFT code, r²SCAN single point with band energies (18 atoms, 512 k-points, bands at 115 k-points, spin-polarised): 87 s on 16 vCPUs (AMD EPYC).", "Our DFT code, r²SCAN single point with density of states (18 atoms, 4×4×4 k-mesh, 8×8×8 k-mesh for the density of states, spin-polarised): 38 s on 16 vCPUs (AMD EPYC).", "Our DFT code, r²SCAN+SOC single point with density of states (18 atoms, 4×4×4 k-mesh, 8×8×8 k-mesh for the density of states): 2.3 min on 16 vCPUs (Intel Xeon).", "Together these used 3.4 vCPU-hours."]}}